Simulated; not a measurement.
{"fragment": "HCN", "formula": "CHN", "face": "TaSi₂(10-12)", "about": "Part of a network of reactions for the thermal atomic layer deposition of TaSi2 on itself. The slab was cut from the crystal at rev-vdW-DF2's lattice (a = 4.800, c = 6.586 Å), and is 7.6 Å thick, with its lowest 52% of atoms held and Si outermost. In rev-vdW-DF2 it had the lowest surface energy of 24 endings of 6 low-index faces that aren't polar, each in its smallest cell, at chemical potentials midway between those of the film's equilibria with its two neighbouring solids. In rev-vdW-DF2's tests of this slab with Cl, CO and an adatom, a finer k-mesh than the energies' moved an energy of adsorption by up to 0.009 eV (0.6%), a wider cell (where the site was the same) by 0.01 eV (0.7%), and more held layers by 0.06 eV (3.8%), where the percentages are of those energies' mean size.", "method": "Plane-wave PAW DFT. rev-vdW-DF2 made the structures and vibrations, from starts that learned potentials proposed, and r²SCAN+rVV10, optB88-vdW and RPBE are single points on those structures. optB88-vdW is close kin to rev-vdW-DF2, so their agreement shows little, and RPBE has no dispersion, so it binds large fragments too weakly. A star marks what is adsorbed. Each fragment is alone in its cell on a clean face, where a film that grows is crowded and rough. Energies are electronic, with no zero-point energy unless they say so. The slab is Ta27Si60, with its lowest 45 atoms held, in a cell of 1.53 nm² by 22.5 Å, with a dipole correction. Its k-mesh is 2×2 shifted for structures and 3×3 shifted for energies, which are extrapolated from a Gaussian smearing of 0.2 eV. Each energy had a search for lower electronic states. rev-vdW-DF2's also tested for a magnet, and the other methods have spin only where it found one. Free molecules and solids were relaxed in rev-vdW-DF2 too, in cells and meshes of their own, and each method has one cutoff for them and the slab. Atoms count as bonded within 1.22 times the sum of their covalent radii plus 0.1 Å, and hollows of different stacking aren't told apart. Wavenumbers are with the slab held still, so by the reduced mass the stretch of a bond to one of its atoms is too low, by up to about half where that atom is much the lighter.", "search": "The learned potential PET-MAD relaxed 40 starts, which were made by docking it at random sites. It then tried 16 changes to the lowest. Another learned potential relaxed 96 more starts. DFT relaxed 4 of the proposed structures.", "known_errors": ["Against 9 binding energies of H, O and small molecules on Ru, Rh and Ir, derived from measurements, the mean absolute error was 0.33 eV (29% of the mean size) in rev-vdW-DF2, 0.49 (43%) in r²SCAN+rVV10, 0.33 (29%) in optB88-vdW and 0.29 (25%) in RPBE. In rev-vdW-DF2, all of them were too strong. RPBE's error is mostly that of NH₃ and two alkanes, which it binds too weakly or not at all. In rev-vdW-DF2, 7 differences between them of over 0.2 eV (0.61 on average) were 25% off, and 100% had the right sign. So rev-vdW-DF2 missed our pass mark (0.2 eV and 25%, with differences under 50% off and 85% right in sign). Trends between faces are barely tested. No measured case had a halogen, a precursor or a large ligand, or was on Mo or a compound.", "A random 75 early fragments were searched again, about three times as hard and from another seed. In rev-vdW-DF2 that found a state over 0.1 eV lower (3% of a mean formation energy) in 6 of them, by at most 0.8 eV. The larger ones among them had had about 50 to 65 starts on PET-MAD, where later ones have 112."], "adsorption_energy_eV": {"reaction": "HCN(g) → HCN*", "rev-vdW-DF2": -2.08, "r²SCAN+rVV10": -2.22, "optB88-vdW": -2.03, "RPBE": -1.25, "range": "0.97 eV, 51% of their mean size (0.19 eV without RPBE)", "signs": "agree"}, "formation_energy_eV": {"reaction": "CH4(g) + NH3(g) → HCN* + 3 H2(g)", "rev-vdW-DF2": 1.13, "r²SCAN+rVV10": 1.37, "optB88-vdW": 1.07, "RPBE": 1.95, "range": "0.88 eV, 64% of their mean size (0.30 eV without RPBE)", "signs": "agree"}, "desorption": {"about": "Whole, by detailed balance with an ideal gas, assuming that every collision sticks with no barrier, on 15 sites a nm². It may react sooner. The adsorbate's atoms vibrate harmonically on a rigid slab, with imaginary modes and those under 50 cm⁻¹ raised to that, which understates the entropy of what is loosely bound.", "°C": [200, 300, 400], "rev-vdW-DF2_zero_point_change_on_adsorbing_eV": 0.09, "free_energy_of_adsorption_at_10_Pa_eV": {"rev-vdW-DF2": [-0.77, -0.51, -0.24], "r²SCAN+rVV10": [-0.91, -0.64, -0.38], "optB88-vdW": [-0.72, -0.45, -0.18], "RPBE": [0.06, 0.33, 0.59]}, "log10_rate_constant_per_s": {"rev-vdW-DF2": [-4.0, -0.3, 2.3], "r²SCAN+rVV10": [-5.5, -1.5, 1.3], "optB88-vdW": [-3.5, 0.2, 2.7], "RPBE": [4.8, 7.0, 8.5], "range": [10.3, 8.5, 7.2], "range_without_RPBE": [2.0, 1.7, 1.4]}}, "in_rev-vdW-DF2": {"bonded": "C to 1 Si and 1 Ta; N to 2 Si and 1 Ta", "bonds_to_the_slab_Å": {"C1–Si(s)": [1.87], "C1–Ta(s)": [2.35], "N3–Si(s)": [1.82, 1.89], "N3–Ta(s)": [2.28]}, "own_bonds_Å": {"C1–H2": 1.1, "C1–N3": 1.41}, "bader_charge_e": -2.23, "bader_charges_e": {"C1": -0.51, "H2": 0.06, "N3": -1.77}, "work_function_eV": {"clean": 4.94, "with_it": 4.79}, "d_band_centre_of_the_bonded_atoms_when_clean_eV": 0.57, "largest_move_of_a_slab_atom_Å": 0.45, "wavenumbers_cm-1": "317 414 448 521 635 723 1083 1224 3013", "poses_and_their_eV_above_it_on_the_structures_mesh": [["C to 1 Si and 1 Ta; N to 2 Si and 1 Ta", 0.0], ["C to 1 Si and 1 Ta; N to 2 Ta", 0.12], ["C to 2 Ta; N to 1 Si and 2 Ta", 0.33], ["C to 1 Si and 1 Ta; N to 1 Si and 1 Ta", 0.52]], "structure_Å": "C1 0.00 0.00 0.57; H2 0.55 0.54 1.35; N3 -1.25 0.55 0.22; Ta(s) 0.06 0.86 -1.62; Si(s) 0.81 -1.45 -0.29; Si(s) -2.56 -0.34 -0.68; Si(s) -1.47 2.42 0.05"}, "run_times": ["a search for a fragment's poses with the learned potential PET-MAD (90 atoms): 151 s on 16 vCPUs (AMD EPYC).", "relaxations with a learned potential, and not DFT (90 atoms): 13 s on one shared H100.", "rev-vdW-DF2 relaxation of a slab, 5 runs (87 to 90 atoms): 36 to 353 s each on 16 vCPUs (AMD EPYC, Intel Xeon).", "rev-vdW-DF2 single point on a slab, with a search for lower electronic states, 3 runs (87 to 90 atoms): 24 to 279 s each on 16 vCPUs (AMD EPYC).", "r²SCAN+rVV10 single point on a slab, with a search for lower electronic states, 2 runs (87 to 90 atoms): 109 to 164 s each on 16 vCPUs (AMD EPYC).", "optB88-vdW single point on a slab, with a search for lower electronic states, 2 runs (87 to 90 atoms): 45 to 66 s each on 16 vCPUs (AMD EPYC).", "RPBE single point on a slab, with a search for lower electronic states, 2 runs (87 to 90 atoms): 39 to 49 s each on 16 vCPUs (AMD EPYC).", "rev-vdW-DF2 force constants of an adsorbate by finite differences in the DFT code (90 atoms): 783 s on 16 vCPUs (AMD EPYC)."]}